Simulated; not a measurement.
{"formula": "Ti6RhSb2", "space_group": "P-62m", "property": "optical response and colour of a metal", "method": {"name": "r²SCAN", "program": "dft", "known_error": "In our tests on 21 metals, its reflectance near 633 nm missed the measured one by 4 percentage points in the median, but by 19 to 28 in copper, TiN and AuAl₂, and in an earlier test by 38 in VN."}, "notes": ["The spectrum is that of independent particles, without local fields or spin–orbit coupling. The free electrons' damping isn't calculated, but taken as 0.1 eV. The transitions between bands are smeared by 0.1 eV, and their lifetimes, which would smooth peaks and dips, are left out.", "A reflectance is a flat surface's at normal incidence, and the colour is that of its mirror reflection in daylight. They and ε are means over polarisations. The film is free-standing and has that mean ε, and the sunlight is AM1.5G. The sphere is far smaller than the wavelength, and a value for a range is a mean over photon energy. The dip is the lowest clear local minimum from 390 to 750 nm, and its place is only rough.", "The lowest plasmon is taken as the first energy at which ε₁ rises through zero with an ε₂ under 2, or under 5 if that zero is sharp. The strongest peak of energy loss can lie far higher. Over 8 eV ε₁ often grazes zero, so the plasmon can be many eV wide, and another zero could have counted. Its energy hasn't been tested against measurement."], "values": {"unscreened_plasma_energy_of_free_electrons_eV": 3.07, "least_unscreened_plasma_energy_over_polarisations_eV": 1.69, "polarisation_of_plasmon_and_onset": "along c", "lowest_plasmon_eV": 17.1, "interband_onset_eV": null, "reflectance_percent": {"450 nm": 49, "550 nm": 50, "633 nm": 56, "650 nm": 57}, "permittivity_at_633_nm": {"ε1": -1.6, "ε2": 21}, "dip_in_reflectance": {"wavelength_nm": 470, "reflectance_percent": 47}, "interband_ε2": {"0.5 eV": 55, "0.75 eV": 42, "1 eV": 38, "1.25 eV": 35, "1.5 eV": 30, "2 eV": 20, "3 eV": 17, "5 eV": 10}, "plasmonic_quality_−ε1/ε2_at_633_nm": 0.08, "colour_CIELAB": {"L*": 77, "a*": 4, "b*": 2, "C*": 5}, "sunlight_absorbed_by_an_opaque_piece_percent": 43, "daylight_through_a_10_nm_film_percent": 26, "width_of_hyperbolic_range_eV": 0.0, "absorption_of_a_small_sphere_in_water_um2_per_um3": {"400 to 700 nm": 14, "700 to 1350 nm": 4.3}, "mean_interband_ε2_from_800_to_2500_nm": 39}, "structure": {"cell": {"a": 7.37, "c": 3.418}, "sites": [["Ti", "3f", 0.3993, 0, 0], ["Ti", "3g", 0.7506, 0, 0.5], ["Rh", "1a", 0, 0, 0], ["Sb", "2d", "1/3", "2/3", 0.5]], "relaxed_in": "r²SCAN", "starting_structure": "a calculated one from the Open Quantum Materials Database"}, "ground_state": {"method": "r²SCAN", "program": "dft", "energy_above_hull_meV_per_atom": 50, "magnetic_order": "none"}, "notes_on_the_results": {"notes": ["The free electrons' plasma energy is 3.07 eV (1.7 across c and 4.7 along c). The plasmon is given for light polarised along c, where the crystal conducts best. That polarisation's ε₁ first rises through zero at 2.61 eV, but with an ε₂ of 14 that is too damped to count as a plasmon. The lowest zero that is sharp, or has little loss, is the plasmon at 17.10 eV.", "Up to 8 eV, the mean ε₂ of the transitions between bands has a local peak of 11 at 5.8 eV. For light polarised along c, the ε₂ of the transitions between bands is already over 1 at 0.3 eV, the lowest energy that is looked at, so no onset is given. A clear window, in which it stays under 1 just above the plasmon, is looked for only where the plasmon lies under 5 eV.", "At 633 nm, by axis, ε is 0.12 + 22i across c and −5.1 + 19i along c. Depending on the polarisation, it reflects 55% across c and 58% along c, a contrast of 3 points.", "The absorption of a small sphere of it in water has no strong, clear peak between 0.5 and 5 eV, but rises to 49 μm² per μm³ by 5 eV. The sphere's plasmon needs ε₁ near −3.5 and a small ε₂.", "From 0.3 eV, the lowest energy that is looked at, to 1.97 eV, ε₁ is negative for one polarisation and positive for another, and that is the widest of several such stretches. But to count as hyperbolic it has to be larger in size than ε₂ in both, and no such range is 0.05 eV wide. Within that stretch it comes nearest at 0.77 eV, where ε is 17 + 43i across c and −17 + 43i along c."]}, "run_times": {"this_property": ["r²SCAN single point with independent-particle optics (9 atoms, 468 k-points, 145 bands, k·p interpolation between the k-points): 84 s on 4 vCPUs (AMD EPYC)."]}}